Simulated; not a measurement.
{"formula": "C18H20N4O8", "space_group": "P-1", "property": "refractive index and optical absorption", "method": {"name": "r²SCAN+rVV10 by independent particles, moved to HSE06's gap, without excitons, local fields, phonons or spin–orbit coupling", "program": "dft", "known_error": "In our tests on three crystals of molecules or rare-gas atoms the refractive index was 6 to 9% too high, partly because their relaxed cells are denser than the measured ones."}, "notes": ["Local fields, which are strong in a molecule or a molecular ion, would lower the index most along its bonds, and can halve the birefringence, though they hardly changed a carbonate's.", "The onsets rest on HSE06's gap, which is too narrow in such crystals, and leave out excitons, which lower a real edge and so take back much of that error, or reverse it. In our two tests, that gap lay 0.3 and 0.4 eV above the measured edge of absorption.", "Coordinates of k are in the reciprocal axes of the conventional cell.", "The remaining notes are on the crystal's structure and ground state.", "In a crystal of molecules, the gap in r²SCAN+rVV10 was typically 35 to 45% narrower than by G₀W₀ in our tests."], "structure": {"cell": {"a": 3.592, "b": 9.608, "c": 13.049, "alpha": 93.01, "beta": 91.54, "gamma": 90.35}, "sites": [["C", "2i", -0.012, 0.1907, 0.2275], ["C", "2i", 0.0778, 0.0556, 0.1889], ["C", "2i", 0.1334, 0.0363, 0.6566], ["C", "2i", 0.1578, 0.792, 0.677], ["C", "2i", 0.2161, 0.9064, 0.6161], ["C", "2i", 0.3107, 0.5804, 0.3782], ["C", "2i", 0.3263, 0.668, 0.0715], ["C", "2i", 0.3936, 0.4813, 0.4589], ["C", "2i", 0.4399, 0.5215, 0.046], ["H", "2i", 0.0345, 0.2776, 0.1798], ["H", "2i", 0.0671, 0.8476, 0.2181], ["H", "2i", 0.1745, 0.1318, 0.6181], ["H", "2i", 0.2279, 0.6878, 0.6488], ["H", "2i", 0.1554, 0.5891, 0.2353], ["H", "2i", 0.2756, 0.9302, 0.0694], ["H", "2i", 0.3262, 0.8923, 0.5399], ["H", "2i", 0.2849, 0.3758, 0.4488], ["H", "2i", 0.2953, 0.1124, 0.0565], ["H", "2i", 0.4177, 0.4477, 0.1059], ["O", "2i", 0.163, 0.6901, 0.1568], ["O", "2i", 0.166, 0.5184, 0.2938], ["O", "2i", 0.3744, 0.7054, 0.3899], ["O", "2i", 0.3856, 0.7611, 0.0107], ["N", "2i", 0.0055, 0.9471, 0.2482], ["N", "2i", 0.2314, 0.0301, 0.0987]], "relaxed_in": "r²SCAN+rVV10", "starting_structure": "a measured one from the Crystallography Open Database"}, "values": {"refractive_index_at_long_wavelengths": 1.75, "electronic_permittivity": 3.06, "refractive_index_at_589_nm": 1.8, "refractive_index_at_589_nm_by_polarisation": {"at 18° from a": 1.58, "at 6° from b": 1.82, "at 19° from c": 1.98}, "birefringence_at_long_wavelengths": 0.353, "birefringence_at_589_nm": 0.397, "abbe_number": 19, "onset_of_direct_absorption_at_1_per_μm_eV": 3.91, "onset_above_band_gap_eV": 0.9, "onset_of_direct_absorption_at_10_per_μm_eV": 4.19, "direct_absorption_at_589_nm_per_μm": 0, "efficiency_of_an_ideal_solar_cell_0.5_μm_thick_by_direct_absorption_percent": 0.5}, "ground_state": {"method": "r²SCAN+rVV10", "program": "dft", "energy_above_hull_meV_per_atom": 185, "magnetic_order": "none"}, "notes_on_the_results": {"notes": ["Every transition is moved up by 0.80 eV, which makes the least direct gap 3.05 eV, as in HSE06. The band gap in HSE06 is 3.01 eV, and without phonons nothing is absorbed between the two.", "The transition across r²SCAN+rVV10's least direct gap, at the zone-boundary point k = (0, 0.5, 0), is forbidden or nearly so: its Kane energy 2|p|²/m is under 0.01 eV. The first transition at that point whose mean Kane energy is 1 eV or more lies 1.20 eV higher.", "Direct absorption that is under 1 per μm, but can still matter in a thick piece, begins at the least direct gap of 3.05 eV.", "Some polarisation reaches 1 per μm at 3.88 eV, and at 4.43 eV all of them do, a spread of 0.54 eV. The first polarisation lies at 20° from c and the last at 26° from b, 76° apart.", "Up to 10 eV, the mean ε₂, smoothed by 0.1 eV, has 6 peaks, of which the lowest in energy and the most prominent are 2.3 at 4.3 eV, 4.2 at 5.5 eV, 1.4 at 7.0 eV and 2.2 at 8.6 eV.", "Sunlight (AM1.5G) offers 1.8 mA/cm² above the band gap of 3.01 eV, of which a film 500 nm thick on a mirror, with no reflection at its front, absorbs 0.2. With only the radiative loss of a perfect absorber with that gap, a film's efficiency would be 0.5%.", "The remaining notes are on the crystal's structure and ground state.", "Its volume ends 8% smaller than in the measured structure from which it began. The calculation leaves out thermal and zero-point expansion."]}, "run_times": {"this_property": ["HSE06 single point with band energies (50 atoms, 24 k-points, bands at 5 k-points): 27 s on 32 vCPUs (Intel Xeon).", "r²SCAN+rVV10 single point with independent-particle optics (50 atoms, 48 k-points, 194 bands, k·p interpolation between the k-points): 41 s on 16 vCPUs (Intel Xeon).", "r²SCAN+rVV10 single point with independent-particle optics (50 atoms, 48 k-points, 1 k-point for the optics, 64 empty bands): 51 s on 16 vCPUs (Intel Xeon).", "Together these used 39 vCPU-minutes."]}}